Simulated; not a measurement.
{"property": "binding of a point defect to a dislocation", "host": "InP", "host_structure": "zinc-blende", "dislocation": "Lomer edge dislocation", "burgers_vector": "1/2⟨110⟩, 4.18 Å long", "line": "⟨110⟩", "glide_plane": "{001}", "core": "In core", "form": "5/7 ring (rings as seen along the line)", "defect": "Cu in place of In", "series": ["Substitutes for In, and its vacancy, at the Lomer edge dislocation (In core) in InP, by defect", "Cu in place of In at the dislocations of InP, by dislocation"], "definition": "The defect's energy in the perfect crystal less that at its best place found at the core, each over the same cell without it, so that a positive value means attraction. The defect is defined by the atoms added and removed, and may take any shape. The main value has the Fermi level at the middle of each method's own gap, and on each side the charge that HSE06 makes stable there, among those found. The cores' own bands keep their filling.", "cell": "A periodic cell of 560 atoms, 16.7 Å long along the line, has two straight dislocations of opposite sign. Each lies 21 Å from the nearest other, and the cell was strained to cancel its mean stress, except along the line. The two cores are chemically unlike, and can carry opposite charges, which shifts each one's electrostatic potential. One dislocation takes the defect.", "method": "Plane-wave PAW DFT in our DFT code, at 0 K, with no vibrations or spin–orbit coupling. Every run has a cutoff of 330 eV (the middle of its fade, and below the program's default for many elements) and Gaussian smearing of 0.01 eV. r²SCAN relaxed the structures, at its own lattice. The values in HSE06 and a dielectric-dependent r²SCAN hybrid (10.3% exact exchange, which is 1/ε∞ in r²SCAN) are single points on those. Each supercell's energy follows our DFT code's search for lower electronic states, magnetic ones included. The reference is a perfect supercell of 576 atoms with the same length along the line. Forces are under 0.02 eV/Å, at the k-point (¼, ¼, ¼). Charged cells have Kumagai and Oba's correction, with r²SCAN's static permittivity (a mean of 12.7), and the two cells are aligned by the potential at the atoms farthest from the cores. A charge counts only where our own test finds its carriers bound to the defect, and not spread through the cell or along a core. A carrier that only a hybrid's own relaxation would trap is missed.", "search": "At the core the learned potential PET-MAD made 54 relaxations, from unlike sites and from random leaps. At each charge of the main search another learned potential relaxed 32 starts. DFT relaxed 20 structures: the lowest of those and some sites picked for their strain or bonding, and at other charges its own lowest and some with a bond opened, and some for their likeness to the crystal's best. The perfect crystal was searched likewise, with 7 in DFT.", "known_errors": "This kind of calculation missed its small check against measurements. In Si, r²SCAN binds neutral O 44% and neutral B 90% more strongly than measured, and neutral Au 53% more weakly, though measurements average over sites. A weaker check of sites, mostly against images of nitride alloys, passed with 9 of 10: in eight cases in GaN, AlN and diamond (four from one experiment) r²SCAN puts the solute on the observed side of the core, as its size alone would, and in GaN it picks the dislocation that gathers more Al, but not the one that gathers more Mg. Binding energies in other hosts, and the charge levels, are unchecked. In 15 repeats, a cell with 1.8 times the atoms changed r²SCAN's binding by 0.025 eV (3%) on average, and by up to 0.08 eV (20%) for a charged dopant in GaAs. In 5, a longer line changed it by 0.016 eV (1%) on average. In 29 random cases, two searches from different seeds, one twice as wide and neither with exchanges of atoms, gave main values within 0.05 eV in 25. For a vacancy and an interstitial in SiC they differed by 0.6 and 0.7 eV (19 and 66%). In 6 cases the energy at some charge differed by over 0.1 eV, so the other charges and the levels are less sure. On 67 bindings in 14 semiconductors, r²SCAN in VASP differed by 0.024 eV (2%) on average, and at most by 0.18 eV (43%), for Cu in InP. That leaves out five in which VASP ended in another spin state, and those in which it gave no value. In 58 tests of r²SCAN, PBEsol and RPBE on small cells, these settings gave forces within 0.5% of those at 600 eV with the default cores.", "doubts": ["A charged defect's binding here includes the electrostatic potential of a charged line, which depends on the distance to the other core, and in a real crystal on its screening.", "Some of these results are doubtful; see the notes after them."], "charge": {"at_the_core": 1, "in_the_perfect_crystal": -2}, "binding_energy_eV": {"r²SCAN": 0.88, "HSE06": 1.19, "dielectric-dependent r²SCAN hybrid": 1.0}, "agreement": "All find attraction. They span 0.31 eV, or 30% of their mean size.", "by_charge": {"+3": {"r²SCAN at the core": "3 P at 2.19–2.24 Å, 1.0 μB, but not stable while the clean core is neutral, so the core itself may hold these carriers", "r²SCAN in the perfect crystal": "not calculated"}, "+2": {"r²SCAN at the core": "3 P at 2.19–2.24 Å, 0.0 μB, but not stable while the clean core is neutral, so the core itself may hold these carriers", "r²SCAN in the perfect crystal": "leaves holes in a band"}, "+1": {"r²SCAN at the core": "3 P at 2.20–2.24 Å, 1.0 μB", "r²SCAN in the perfect crystal": "4 P at 2.32–2.33 Å, 3.0 μB", "binding_eV": {"r²SCAN": 1.72, "HSE06": 2.41}}, "0": {"r²SCAN at the core": "3 P at 2.21 Å, 0.0 μB", "r²SCAN in the perfect crystal": "4 P at 2.31–2.34 Å, 2.0 μB", "binding_eV": {"r²SCAN": 1.12, "HSE06": 1.61}}, "−1": {"r²SCAN at the core": "4 P at 2.29–2.44 Å, 1.0 μB", "r²SCAN in the perfect crystal": "4 P at 2.33 Å, 1.0 μB", "binding_eV": {"r²SCAN": 0.29}}, "−2": {"r²SCAN at the core": "4 P at 2.28–2.41 Å, 0.0 μB", "r²SCAN in the perfect crystal": "4 P at 2.31 Å, 0.0 μB", "binding_eV": {"r²SCAN": 0.0, "HSE06": 0.02}}}, "charge_levels": {"about": "Transitions between the charges that count, in eV above the perfect crystal's valence edge, so with no shallow, hydrogen-like ones. HSE06 has only the charges that r²SCAN makes stable in or near its gap, at the core or in the crystal. The core's are given only within the window in which the clean core stays neutral, as judged by the clean array's bands and by opening a bond to trap two carriers.", "r²SCAN": {"crystal's_gap": 1.03, "in_the_perfect_crystal": {"0/−1": 0.2, "−1/−2": 0.51}, "window": [0.37, 0.61], "at_the_core": "none found", "binding_eV_with_the_Fermi_level_at_the_window's_ends": [1.17, 0.61]}, "HSE06": {"crystal's_gap": 1.36, "in_the_perfect_crystal": {"0/−1": 0.21, "−1/−2": 0.65}, "window": [0.59, 0.91], "at_the_core": {"+1/0": 0.76}, "binding_eV_with_the_Fermi_level_at_the_window's_ends": [1.39, 0.65]}}, "by_place": {"about": "r²SCAN's binding at each unlike place that it relaxed, with the charge 0 there and in the perfect crystal. It leaves out 1 where the defect didn't hold that charge or the other dislocation changed, which may be lower. ", "columns": ["x from the core's middle (Å)", "y", "the clean site's volume (% over the crystal's)", "nearest atoms", "binding (eV)"], "rows": [[-1.9, -2.3, 5.7, "3 P at 2.21 Å, with 0 μB, for 2 in the crystal", 1.12], [5.3, -1.6, 0.0, "4 P at 2.28–2.48 Å, with 0 μB, for 2 in the crystal", 0.64], [0.0, -5.0, -9.2, "4 P at 2.25–2.26 Å, with 0 μB, for 2 in the crystal", 0.6], [5.2, -1.6, 0.0, "4 P at 2.28–2.45 Å, with 0 μB, for 2 in the crystal", 0.59], [-9.4, -1.6, 0.7, "4 P at 2.28–2.45 Å, with 0 μB, for 2 in the crystal", 0.57], [0.0, 4.0, 9.9, "4 P at 2.40–2.43 Å, with 0 μB, for 2 in the crystal", 0.14]]}, "structures_in_r²SCAN": {"about": "Of the main states. Atoms are given in Å from the guest, with z along the line, and at the core y normal to {001}. The crystal's nearest neighbours are 2.56 Å apart. A Löwdin charge depends on its basis, and suits only a comparison of the two places.", "clean_core": {"period_ang": 4.18, "in_8.35_ang_of_line": {"rings_of_3_4_5_or_7_atoms": {"5": 4, "7": 4}, "atoms_without_their_four_usual_neighbours": {"In bonded to 1 In and 3 P": 4}}, "shortest_and_longest_bonds_ang": {"In–P": [2.47, 2.79], "In–In": [2.74, 2.74]}, "least_and_greatest_bond_angle_deg": [99, 133]}, "at_the_core": {"ang_from_the_core's_middle": 3.1, "side": "the extra half-plane's (compressed)", "clean_site's_Voronoi_volume_percent_over_the_crystal's": 5.7, "clean_site's_neighbours": {"In": 1, "P": 3}, "electron's_potential_energy_at_the_clean_site_over_the_far_atoms'_eV": 0.84, "nearest_atoms": "3 P at 2.20–2.24 Å", "ang_off_its_site": 0.73, "host_atoms_that_moved_over_0.3_bonds": 0, "Lowdin_charge_e": 0.78, "moment_added_to_the_cell_muB": 1.0, "guest's_Hirshfeld_moment_muB": 0.25, "charge_correction_eV": 0.06, "atoms": ["Cu 0.00 0.00 0.00", "P 0.04 -0.83 -2.04", "P 0.04 -0.83 2.04", "P -0.93 2.04 0.00", "In -3.28 0.79 0.00", "In -1.96 -2.33 2.10", "In -1.96 -2.33 -2.10", "In 1.90 -2.50 -2.06", "In 1.90 -2.51 2.06", "In 3.79 0.13 0.00", "In -0.52 3.55 2.06", "In -0.52 3.55 -2.06", "In 0.56 0.42 4.20", "In 0.56 0.42 -4.20", "P -2.11 -3.75 0.00", "P 1.95 -3.92 0.00", "P -3.81 -0.64 -2.09", "P -3.81 -0.64 2.09", "P 3.87 -0.98 2.20", "P 3.87 -0.98 -2.20"]}, "in_the_perfect_crystal": {"nearest_atoms": "4 P at 2.31 Å", "ang_off_its_site": 0.0, "host_atoms_that_moved_over_0.3_bonds": 0, "Lowdin_charge_e": 0.76, "moment_added_to_the_cell_muB": 0.0, "charge_correction_eV": 0.22, "atoms": ["Cu 0.00 0.00 0.00", "P -2.18 -0.77 0.00", "P 1.09 -0.77 -1.89", "P 0.00 2.31 0.00", "P 1.09 -0.77 1.89", "In -2.39 -3.29 0.00", "In -3.54 -0.03 -2.00", "In -3.54 -0.03 2.00", "In -1.15 3.35 2.00", "In -1.15 3.35 -2.00", "In 1.20 -3.29 -2.07", "In 1.20 -3.29 2.07", "In 2.31 3.35 0.00", "In 3.50 -0.03 2.07", "In 3.50 -0.03 -2.07", "In 0.05 -0.03 -4.08", "In 0.05 -0.03 4.08"]}}, "notes_on_the_results": {"doubts": ["So whatever happens over about 5 Å from a core may owe more to the cell than to a lone dislocation."]}, "run_times": ["r²SCAN relaxation of the host alone in the dipole's cell, with a search for lower electronic states, in our DFT code (560 atoms): 52 s on one H200.", "a search of a defect's sites and shapes, with the learned potential PET-MAD, 2 runs (560 to 576 atoms): 194 to 301 s each on 16 vCPUs (AMD EPYC).", "r²SCAN relaxation of the defect in the dipole's cell, with a search for lower electronic states, in our DFT code, 20 runs (560 atoms): 69 to 281 s each on one H100.", "relaxations with a learned potential, and not DFT, 11 runs (560 to 576 atoms): 4 to 13 s each on one shared H100.", "HSE06 single point of the defect in the dipole's cell, with a search for lower electronic states, in our DFT code, 5 runs (560 atoms): 138 to 820 s each on one H100.", "HSE06 single point of the host alone in the dipole's cell, with a search for lower electronic states, in our DFT code (560 atoms): 99 s on one H200.", "r²SCAN relaxation of carriers that the clean core traps, in the dipole's cell, with a search for lower electronic states, in our DFT code (560 atoms): 52 s on one H200.", "HSE06 single point of carriers that the clean core traps, in the dipole's cell, with a search for lower electronic states, in our DFT code (560 atoms): 107 s on one H100.", "r²SCAN relaxation of carriers that the clean core traps, in the dipole's cell, with a search for lower electronic states, in our DFT code (560 atoms): 63 s on one H100.", "dielectric-dependent r²SCAN hybrid single point of the defect in the dipole's cell, with a search for lower electronic states, in our DFT code (560 atoms): 181 s on one H100.", "dielectric-dependent r²SCAN hybrid single point of the host alone in the dipole's cell, with a search for lower electronic states, in our DFT code (560 atoms): 132 s on one H200.", "r²SCAN relaxation of the host alone in the perfect supercell, with a search for lower electronic states, in our DFT code (576 atoms): 46 s on one H100.", "r²SCAN relaxation of the defect in the perfect supercell, with a search for lower electronic states, in our DFT code, 7 runs (576 atoms): 73 to 548 s each on one H100.", "HSE06 single point of the defect in the perfect supercell, with a search for lower electronic states, in our DFT code, 4 runs (576 atoms): 151 to 304 s each on one H100.", "HSE06 single point of the host alone in the perfect supercell, with a search for lower electronic states, in our DFT code (576 atoms): 111 s on one H200.", "dielectric-dependent r²SCAN hybrid single point of the defect in the perfect supercell, with a search for lower electronic states, in our DFT code (576 atoms): 174 s on one H100.", "dielectric-dependent r²SCAN hybrid single point of the host alone in the perfect supercell, with a search for lower electronic states, in our DFT code (576 atoms): 148 s on one H200."]}